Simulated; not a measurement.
{"formula": "Cu2AlS3", "space_group": "Cc", "property": "optical response and colour of a metal", "method": {"name": "r²SCAN", "program": "dft", "known_error": "In our tests on 21 metals, its reflectance near 633 nm missed the measured one by 4 percentage points in the median, but by 19 to 28 in copper, TiN and AuAl₂, and in an earlier test by 38 in VN."}, "notes": ["The spectrum is that of independent particles, without local fields or spin–orbit coupling. The free electrons' damping isn't calculated, but taken as 0.1 eV. The transitions between bands are smeared by 0.1 eV, and their lifetimes, which would smooth peaks and dips, are left out.", "A reflectance is a flat surface's at normal incidence, and the colour is that of its mirror reflection in daylight. They and ε are means over polarisations. The film is free-standing and has that mean ε, and the sunlight is AM1.5G. The sphere is far smaller than the wavelength, and a value for a range is a mean over photon energy. The dip is the lowest clear local minimum from 390 to 750 nm, and its place is only rough.", "r²SCAN puts the filled d bands of Cu too high, so any transitions from them begin too low, in a true metal by some tenths of an eV.", "The lowest plasmon is taken as the first energy at which ε₁ rises through zero with an ε₂ under 2, or under 5 if that zero is sharp. The strongest peak of energy loss can lie far higher."], "structure": {"cell": {"a": 6.46, "b": 11.163, "c": 6.399, "beta": 109.7}, "sites": [["Cu", "4a", 0, 0.083, 0], ["Cu", "4a", 0.0138, 0.249, 0.502], ["Al", "4a", 0.0166, 0.4147, 0.0103], ["S", "4a", 0.385, 0.0814, 0.1309], ["S", "4a", 0.3864, 0.2499, 0.6276], ["S", "4a", 0.386, 0.4155, 0.127]], "relaxed_in": "r²SCAN", "starting_structure": "a calculated one from the Alexandria database"}, "values": {"unscreened_plasma_energy_of_free_electrons_eV": 2.5, "least_unscreened_plasma_energy_over_polarisations_eV": 2.12, "polarisation_of_plasmon_and_onset": "in the direction in which the crystal conducts best", "lowest_plasmon_eV": 1.67, "interband_onset_eV": null, "width_of_clear_window_above_plasmon_eV": 0.0, "reflectance_percent": {"450 nm": 12, "550 nm": 11, "633 nm": 6, "650 nm": 6}, "permittivity_at_633_nm": {"ε1": 2.6, "ε2": 0.66}, "dip_in_reflectance": {"wavelength_nm": 670, "reflectance_percent": 5}, "interband_ε2": {"0.5 eV": 17, "0.75 eV": 10, "1 eV": 3.9, "1.25 eV": 2.3, "1.5 eV": 1.1, "2 eV": 0.57, "3 eV": 0.0, "5 eV": 7.1}, "colour_CIELAB": {"L*": 38, "a*": -4, "b*": -6, "C*": 7}, "sunlight_absorbed_by_an_opaque_piece_percent": 70, "daylight_through_a_10_nm_film_percent": 89, "width_of_hyperbolic_range_eV": 0.0, "absorption_of_a_small_sphere_in_water_um2_per_um3": {"400 to 700 nm": 3.2, "700 to 1350 nm": 24}, "mean_interband_ε2_from_800_to_2500_nm": 5.8}, "ground_state": {"method": "r²SCAN", "program": "dft", "energy_above_hull_meV_per_atom": 3, "magnetic_order": "none"}, "notes_on_the_results": {"notes": ["The free electrons' plasma energy is 2.50 eV (3.0 at 5° from c, 2.3 nearly perpendicular to the bc plane and 2.1 along b). The plasmon is given for light polarised in the direction in which the crystal conducts best. With the transitions between bands, the lowest plasmon lies at 1.67 eV, where that polarisation's ε₁ rises through zero and ε₂, with the free electrons' part, is 1.4.", "Up to 8 eV, the mean ε₂ of the transitions between bands has local peaks of 1.2 at 2.3 eV and 7.9 at 5.4 eV. For light polarised in the direction in which the crystal conducts best, the ε₂ of the transitions between bands is already over 1 at 0.3 eV, the lowest energy that is looked at, so no onset is given. But it falls under 1 higher up. Counting only energies below 5 eV, it stays there longest from 2.46 eV, and that stretch ends at 3.62 eV. It is over 1 at the plasmon, so no clear window, in which it would stay under 1, opens there.", "At 633 nm, depending on the polarisation, the reflectance runs from 4 to 8%, a contrast of 4 points.", "Between 0.5 and 5 eV, a small sphere of it in water absorbs with its most prominent peak at 1.21 eV, where its cross-section for each volume is 45 μm² per μm³ and ε is −2.5 + 1.9i for the polarisation that absorbs most. The sphere's plasmon needs ε₁ near −3.5 and a small ε₂.", "From 1.43 eV to 1.68 eV, ε₁ is negative for one polarisation and positive for another, and that is the widest of several such stretches. But to count as hyperbolic it has to be larger in size than ε₂ in both, and no such range is 0.05 eV wide. Within that stretch it comes nearest at 1.51 eV, where ε is −1.6 + 1.8i nearly perpendicular to the ab plane and 0.74 + 0.80i at 4° from a."]}, "run_times": {"this_property": ["r²SCAN single point with independent-particle optics (12 atoms, 288 k-points, 124 bands, k·p interpolation between the k-points): 56 s on 16 vCPUs (AMD EPYC)."]}}